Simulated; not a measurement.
{"formula": "AlSb", "space_group": "F-43m", "property": "infrared spectrum", "method": {"name": "r²SCAN+rVV10, from the harmonic vibrations at Γ and the Born charges, with the response to a field in r²SCAN", "program": "dft", "known_error": "In our tests of r²SCAN on 200 measured infrared and Raman lines of 41 crystals, half of the frequencies were within 1.6% and nine in ten within 7%, soft ones worst, but no intensity was compared with a measurement."}, "notes": ["By symmetry, the optical modes are T2, seen in both Raman and infrared spectra.", "The lines are at their harmonic, transverse frequencies. Stability away from Γ wasn't calculated. Intensities are areas, averaged over directions and for a mole of the formula as it's written. A relative one has the largest as 100. Only the main shares of the kinetic energy are given.", "The values leave out spin–orbit coupling.", "The remaining notes are on the crystal's structure and ground state.", "The gap in r²SCAN+rVV10 is typically 20 to 30% too narrow, by our tests.", "With spin–orbit coupling a gap in r²SCAN+rVV10 is usually too narrow, so it needn't be nearer the real one than the gap without."], "structure": {"cell": {"a": 6.159}, "sites": [["Al", "4a", 0, 0, 0], ["Sb", "4c", 0.25, 0.25, 0.25]], "relaxed_in": "r²SCAN+rVV10", "starting_structure": "a measured one from the Crystallography Open Database"}, "values": {"infrared_active_lines": 1, "strongest_line_cm-1": 317, "its_intensity_km_per_mol": 450, "total_intensity_km_per_mol": 450, "highest_polar_longitudinal_frequency_cm-1": 337, "lines": [{"frequency_cm-1": 317, "symmetry": "T2", "relative_intensity": 100, "raman_active": true, "kinetic_energy": "Al 82%, Sb 18%"}]}, "measured": ["The measured highest Raman-active phonon that isn't an LO mode is 322 cm⁻¹, by Raman scattering, on a film (Lin et al., Solid State Communications, 1998).", "A measured frequency includes anharmonicity, which a harmonic one leaves out, and a mode that the measurement doesn't see can lie higher.", "Measured: zone-centre LO phonon 340 cm⁻¹ (zincblende).", "Measured: zone-centre LO phonon 41.1 meV (Raman scattering).", "Measured: zone-centre LO phonon 41.1 meV, or 331 cm⁻¹ (Raman scattering)."], "ground_state": {"method": "r²SCAN+rVV10", "program": "dft", "energy_above_hull_meV_per_atom": 0, "magnetic_order": "none"}, "notes_on_the_results": {"notes": ["The Born charges, as means over directions and each element's atoms, are 1.84 for Al and −1.84 for Sb. A flat surface's strongest phonon polariton, at which the permittivity is −1, lies at 335 cm⁻¹."]}, "run_times": {"this_property": ["r²SCAN+rVV10 finite-difference Γ-point phonons with their ground state (2 atoms, 6×6×6 k-mesh): 12 s on 4 vCPUs (Intel Xeon).", "r²SCAN DFPT permittivity and Born charges with their ground state (2 atoms, 6×6×6 k-mesh, 8×8×8 k-mesh for the field's response in a reduced basis): 19 s on 4 vCPUs (Intel Xeon).", "Together these used 2.1 vCPU-minutes."]}}